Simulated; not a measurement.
{"formula": "SrFe2B6", "space_group": "Immm", "property": "relaxed structure and formation energy", "method": {"name": "r²SCAN", "program": "dft", "known_error": "On magnetic metals in our tests, it missed measured formation enthalpies by 0.08 eV per atom and volumes by 2% on average. Its competing phases and elements may have used any of our builds. Put on one zero, their energies agreed within 0.13 meV per atom in nine of ten, but about one magnetic run in fifty ended in another state."}, "notes": ["A learned potential took the relaxation's first steps, and DFT finished it. No distortion of lower symmetry was looked for, except any that an order of spins or orbitals brings, so the crystal may be unstable against one.", "The hull is built from a list of measured and predicted phases of these elements, in the same method. Most of those were relaxed by a learned potential and then loosely by DFT, which in a few left the potential's cell as it was.", "In our tests the cohesive energies of 22 transition metals missed by 0.4 eV per atom on average, and a compound carries its elements' errors in proportion.", "The states at the Fermi level are averaged over about 0.1 eV.", "A label such as B1 counts that element's sites, in the structure's order.", "Our list of phases has no other structure of this formula, so none was compared.", "r²SCAN puts the magnetic metals Cr, Fe and Co too low in energy beside many of their compounds, so one that has been made can seem unstable, most of all where that element is among its competing phases. In our tests, the formation energies of CoSb, Co₂P, Zr₂Co, HfCo₂, FeGe, FeSi and Cr₃Si lay about 0.1 to 0.2 eV per atom above measured ones, but those of Pt's alloys with Cr or Fe (CrPt₃, FePt, FePt₃ and Fe₃Pt) lay about as far below.", "A non-collinear magnetic order, of which none was calculated, may be lower.", "r²SCAN can give a metal moments that are too large, or that the real one lacks, and can choose the wrong order."], "caution": "Some of these results are doubtful; see the notes after them.", "values": {"formation_energy_eV_per_atom": -0.28, "energy_above_hull_meV_per_atom": 143, "cohesive_energy_eV_per_atom": 5.64, "band_gap_eV": 0.0, "states_at_fermi_level_per_eV_per_atom": 0.22, "unenhanced_sommerfeld_coefficient_mJ_per_K2_per_mol_of_atoms": 0.52, "density_g_per_cm3": 5.23, "volume_Å3_per_atom": 9.31, "magnetic_order": "antiferromagnetic", "kind_of_order_is_decided_in_this_method": true, "net_moment_μB_per_formula_unit": 0.0, "dimensions_of_bonding": 3, "is_polar": false, "nearest_neighbours_Å": {"B–B": 1.76, "Fe–B": 2.13, "Sr–B": 2.85}, "neighbours": {"Sr": "16 B (12 at 2.85 and 4 at 2.94 Å), 2 Sr at 3.07 Å and 4 Fe at 3.23 Å", "Fe": "10 B (2 at 2.13, 4 at 2.19 and 4 at 2.21 Å), 1 Fe at 2.63 Å and 2 Sr at 3.23 Å [2 more Fe at 3.07 Å]", "B1": "3 B (2 at 1.76 and 1 at 1.77 Å), 4 Fe at 2.21 Å and 2 Sr at 2.85 Å", "B2": "3 B (1 at 1.76 and 2 at 1.79 Å), 3 Fe (1 at 2.13 and 2 at 2.19 Å) and 3 Sr (2 at 2.85 and 1 at 2.94 Å)"}, "lowest_mixture_of_other_formulas": [{"formula": "SrB6", "space_group": "Pm-3m", "share_of_atoms": 0.648, "formation_energy_eV_per_atom": -0.527, "structure_is_from": "the Materials Project"}, {"formula": "Fe2B", "space_group": "I4/mcm", "share_of_atoms": 0.333, "formation_energy_eV_per_atom": -0.243, "structure_is_from": "the Materials Project"}, {"formula": "Sr", "share_of_atoms": 0.018}], "energy_above_that_mixture_meV_per_atom": 143}, "structure": {"cell": {"a": 3.072, "b": 6.569, "c": 8.306}, "sites": [["Sr", "2a", 0, 0, 0], ["Fe", "4j", 0.5, 0, 0.3415], ["B", "4h", 0, 0.1346, 0.5], ["B", "8l", 0, 0.2317, 0.3028]], "relaxed_in": "r²SCAN", "before_relaxation": {"source": "a calculated one from the Alexandria database", "space_group": "Immm", "cell": {"a": 3.131, "b": 6.404, "c": 8.282}, "sites": [["Sr", "2a", 0, 0, 0], ["Fe", "4j", 0.5, 0, 0.344], ["B", "4h", 0, 0.1346, 0.5], ["B", "8l", 0, 0.232, 0.3019]]}}, "notes_on_the_results": {"notes": ["The formation energy is relative to fcc Sr (ferromagnetic in r²SCAN, unlike the real metal; the moments lower that metal by about 8 meV per Sr atom), ferromagnetic bcc Fe and α-rhombohedral B.", "In its magnetic order, a distortion strains the crystal by up to 0.3% and shifts atoms by up to 0.03 Å, which is averaged out in the structure that is given.", "It has no gap, as the valence and conduction bands overlap, by at least 0.53 eV."]}, "run_times": {"relaxation_and_ground_state": ["The learned potential PET-OMat, first guess at the structure, which DFT may not use (9 atoms): 11 s on 4 vCPUs (Intel Xeon).", "r²SCAN single point, 8 runs (9 atoms): from 11 s (640 k-points, light settings) to 28 s (640 k-points, spin-polarised, light settings) on 4 vCPUs (Intel Xeon), summing to 2.6 min.", "r²SCAN single point, 15 runs (spin-polarised): from 5 s (18 atoms, 270 k-points, light settings) to 27 s (18 atoms, 540 k-points) on 16 vCPUs, summing to 2.9 min.", "r²SCAN relaxation, 4 runs (spin-polarised): from 11 s (9 atoms, 540 k-points, 7 steps) to 31 s (18 atoms, 240 k-points, 6 steps) on 16 vCPUs, summing to 80 s.", "r²SCAN single point with band energies, 3 runs (18 atoms, 540 k-points, spin-polarised): from 15 s (bands at 43 k-points) to 48 s (bands at 424 k-points) on 16 vCPUs (AMD EPYC), summing to 79 s.", "Together these used 1.7 vCPU-hours."]}}